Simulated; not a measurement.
{"formula": "ScOF", "space_group": "Fddd", "property": "relaxed structure and formation energy", "method": {"name": "r²SCAN", "program": "dft", "known_error": "On oxides and halides in our tests, it missed measured formation enthalpies by 0.07 eV per atom and volumes by 1% on average. Its competing phases and elements may have used any of our builds. Put on one zero, their energies agreed within 0.13 meV per atom in nine of ten, but about one magnetic run in fifty ended in another state."}, "notes": ["A learned potential took the relaxation's first steps, and DFT finished it. No distortion of lower symmetry was looked for, except any that an order of spins or orbitals brings, so the crystal may be unstable against one.", "The hull is built from a list of measured and predicted phases of these elements, in the same method. Most of those were relaxed by a learned potential and then loosely by DFT, which in a few left the potential's cell as it was.", "In our tests the cohesive energies of 22 transition metals missed by 0.4 eV per atom on average, and a compound carries its elements' errors in proportion.", "The formation energy is relative to hcp Sc (ferromagnetic in r²SCAN, unlike the real metal; the moments lower that metal by about 40 meV per Sc atom), O₂ molecules and F₂ molecules.", "The gap in r²SCAN is typically 20 to 30% too narrow, by our tests."], "values": {"formation_energy_eV_per_atom": -4.042, "energy_above_hull_meV_per_atom": 35, "cohesive_energy_eV_per_atom": 6.62, "band_gap_eV": 5.29, "gap_is_direct": false, "least_direct_gap_eV": 5.32, "density_g_per_cm3": 3.81, "volume_Å3_per_atom": 11.6, "magnetic_order": "none", "dimensions_of_bonding": 3, "is_polar": false, "nearest_neighbours_Å": {"Sc–F": 2.07, "Sc–O": 2.09}, "neighbours": {"Sc": "2 F at 2.07 Å and 4 O (2 at 2.09 and 2 at 2.12 Å)", "O": "4 Sc (2 at 2.09 and 2 at 2.12 Å)", "F": "2 Sc at 2.07 Å (180° apart)"}, "shortest_distances_of_other_pairs_Å": {"Sc–Sc": 3.22}, "lowest_mixture_of_other_formulas": [{"formula": "Sc3O2F5", "space_group": "Pnma", "share_of_atoms": 0.667, "formation_energy_eV_per_atom": -4.145, "structure_is_by_analogy": true}, {"formula": "Sc2O3", "space_group": "Ia-3", "share_of_atoms": 0.333, "formation_energy_eV_per_atom": -3.857, "structure_is_from": "the Materials Project"}], "energy_above_that_mixture_meV_per_atom": 8}, "measured": ["Measured on ScOF (P21/c): volume 11.46 Å³/atom (diffraction)."], "structure": {"origin_choice": 2, "cell": {"a": 6.963, "b": 8.041, "c": 9.947}, "sites": [["Sc", "16f", 0.125, 0.4249, 0.125], ["O", "16g", 0.125, 0.125, 0.4907], ["F", "16c", 0, 0, 0]], "relaxed_in": "r²SCAN", "before_relaxation": {"source": "a calculated one from the Open Quantum Materials Database", "space_group": "Fddd", "origin_choice": 2, "cell": {"a": 6.872, "b": 8.05, "c": 9.879}, "sites": [["Sc", "16f", 0.125, 0.426, 0.125], ["O", "16g", 0.125, 0.125, 0.4904], ["F", "16c", 0, 0, 0]]}}, "notes_on_the_results": {"notes": ["Through its 4 O and 2 F, Sc shares edges with 3 Sc, and corners with 8 Sc (Sc–O/F–Sc 114 to 180°).", "The crystal lies 35 meV per atom above another structure of this formula, one from the Materials Project in space group P2_1/c. That structure has a formation energy of −4.077 eV per atom and 11.4 Å³ per atom, and is listed with 12 atoms in its primitive cell. On its own mesh of k-points, that structure's gap is 5.1 eV in r²SCAN.", "No moments survive from a start with parallel spins.", "The band gap is indirect, from a point near k = (0.48, 0.25, 0) to a point near k = (0.92, 0, 0). The least direct gap lies at Γ. Here k is in the reciprocal axes of the conventional cell."]}, "run_times": {"relaxation_and_ground_state": ["The learned potential PET-MAD, first guess at the structure, which DFT may not use (12 atoms): 10 s on 4 vCPUs (AMD EPYC).", "r²SCAN single point, 2 runs (12 atoms): 8 s (75 k-points, spin-polarised) and 10 s (288 k-points) on 4 vCPUs (AMD EPYC).", "r²SCAN relaxation (12 atoms, 75 k-points, 4 steps): 6 s on 4 vCPUs (AMD EPYC).", "r²SCAN single point with band energies, 3 runs (12 atoms, 75 k-points): from 6 s (bands at 18 k-points) to 10 s (bands at 94 k-points) on 4 vCPUs (AMD EPYC), summing to 23 s.", "Together these used 3.8 vCPU-minutes."]}}